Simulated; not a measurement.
{"series": "A molecule breaks one of a surface atom's bonds (the etchant: HF; the surface: α-cristobalite SiO₂(101) with 4.9 single silanols per nm²; the site: 1; the bond: to *O (a back bond); the atom's end groups: F₃; the atom's bonds to the solid: 1; the added atom: Si through O)", "what_changes": "the proton's relay", "about": "These values are gathered from the members' own records, and the series may have further members that aren't given here. A pair of members is compared in the methods that have both. The methods disagree on it if two put it in opposite orders, each by more than any stated margin, and it's otherwise too close to tell if one is within that margin. Signs are counted likewise. A percentage is null where the mean size is within the margin. Agreement between methods doesn't show that they're right.", "quantities": [{"quantity": "the barrier from the lowest earlier minimum on the surface to the saddle, in eV", "methods_and_checks": ["Plane-wave PAW DFT on slabs in VASP 6.6.1, with no zero-point terms. A learned potential proposed the structures, r²SCAN+rVV10 converged them, and any other method is a single point on those. Where 17 saddles from the same search were set against experiments, mostly for small molecules on silicon and metals, r²SCAN+rVV10's energy from the gas was off by 0.38 eV on average (70% of their mean size), and too low in 16. Against seven measured activation energies of eliminations from silanes, halodisilanes and germanes in the gas, r²SCAN+rVV10 with zero-point terms was off by 0.18 eV on average (8%), and missed our mark on the changes between like reactions (0.28 eV off, or about 100% of their mean size). On those molecules ωB97M-V (7%) and CCSD(T) (5%) met our marks. The highest step of one atom's removal didn't predict the measured activation energies of eight whole etches of Si and SiO₂, and missed our mark. Three of those, all by halogens or their atoms, had a stage for which no path to a stable product was found, and the other five were off by 0.8 eV on average (about 80%). These checks, and any counts of repeated searches, are from calculations in our DFT code, another code. The quickest 26 of 28 steps that were searched afresh in both codes had the same sort of outcome, though in one a search found only a part of the path. Their r²SCAN+rVV10 barriers and other energies differed by a mean 0.018 eV (under 2%), and by at most 0.05 eV but for two reaction energies (0.13 and 0.28 eV), whose searches probably found different products. The other 2 weren't compared. RPBE has no dispersion term, so can put a state that dispersion binds, as it does a large adsorbed molecule, far too high. The methods' agreement is therefore also counted without it. A value “on a cluster” is a hybrid's on the slab, corrected to the named method on a cluster that is cut from it, and so isn't independent of that hybrid's."], "members": [{"member": "H₂O", "note": "Only a later part of the step has a saddle."}, {"member": "NH₃", "note": "Its own record lists a doubt. Its path starts with one bond already parted, for which no saddle was located. In its adsorbed complex a proton is shared or has passed to a base.", "r²SCAN+rVV10": 0.72, "CCSD(T) on a cluster": 0.72, "HSE06-D3(BJ)": 0.75, "rev-vdW-DF2": 0.74, "RPBE": 0.55, "ωB97M-V on a cluster": 0.76}, {"member": "none", "r²SCAN+rVV10": 1.19, "CCSD(T) on a cluster": 1.39, "HSE06-D3(BJ)": 1.25, "rev-vdW-DF2": 1.15, "RPBE": 1.24, "ωB97M-V on a cluster": 1.28}], "agreement": {"margin": 0.03, "all methods but CCSD(T) on a cluster and RPBE and ωB97M-V on a cluster": {"on_each_member's_sign": {"agree": 2, "disagree": 0}, "on_each_pair's_order": {"agree": 1, "disagree": 0}}, "all methods": {"on_each_member's_sign": {"agree": 2, "disagree": 0}, "on_each_pair's_order": {"agree": 1, "disagree": 0}}, "HSE06-D3(BJ) against r²SCAN+rVV10": {"on_each_member's_sign": {"agree": 2, "disagree": 0}, "on_each_pair's_order": {"agree": 1, "disagree": 0}, "mean_difference": 0.045, "mean_absolute_difference_as_percent_of_the_mean_size": 4.7, "mean_absolute_difference_in_changes_between_members_as_percent_of_their_mean_size": 6.4}, "rev-vdW-DF2 against r²SCAN+rVV10": {"on_each_member's_sign": {"agree": 2, "disagree": 0}, "on_each_pair's_order": {"agree": 1, "disagree": 0}, "mean_difference": -0.01, "mean_absolute_difference_as_percent_of_the_mean_size": 3.1, "mean_absolute_difference_in_changes_between_members_as_percent_of_their_mean_size": 12.8}, "CCSD(T) on a cluster against r²SCAN+rVV10": {"on_each_member's_sign": {"agree": 2, "disagree": 0}, "on_each_pair's_order": {"agree": 1, "disagree": 0}, "mean_difference": 0.1, "mean_absolute_difference_as_percent_of_the_mean_size": 10.5, "mean_absolute_difference_in_changes_between_members_as_percent_of_their_mean_size": 42.6}, "RPBE against r²SCAN+rVV10": {"on_each_member's_sign": {"agree": 2, "disagree": 0}, "on_each_pair's_order": {"agree": 1, "disagree": 0}, "mean_difference": -0.06, "mean_absolute_difference_as_percent_of_the_mean_size": 11.5, "mean_absolute_difference_in_changes_between_members_as_percent_of_their_mean_size": 46.8}, "ωB97M-V on a cluster against r²SCAN+rVV10": {"on_each_member's_sign": {"agree": 2, "disagree": 0}, "on_each_pair's_order": {"agree": 1, "disagree": 0}, "mean_difference": 0.065, "mean_absolute_difference_as_percent_of_the_mean_size": 6.8, "mean_absolute_difference_in_changes_between_members_as_percent_of_their_mean_size": 10.6}}}, {"quantity": "the largest rise on the whole way from the reactants to the products, any desorption included, in eV", "methods_and_checks": ["Plane-wave PAW DFT on slabs in VASP 6.6.1, with no zero-point terms. A learned potential proposed the structures, r²SCAN+rVV10 converged them, and any other method is a single point on those. Where 17 saddles from the same search were set against experiments, mostly for small molecules on silicon and metals, r²SCAN+rVV10's energy from the gas was off by 0.38 eV on average (70% of their mean size), and too low in 16. Against seven measured activation energies of eliminations from silanes, halodisilanes and germanes in the gas, r²SCAN+rVV10 with zero-point terms was off by 0.18 eV on average (8%), and missed our mark on the changes between like reactions (0.28 eV off, or about 100% of their mean size). On those molecules ωB97M-V (7%) and CCSD(T) (5%) met our marks. The highest step of one atom's removal didn't predict the measured activation energies of eight whole etches of Si and SiO₂, and missed our mark. Three of those, all by halogens or their atoms, had a stage for which no path to a stable product was found, and the other five were off by 0.8 eV on average (about 80%). These checks, and any counts of repeated searches, are from calculations in our DFT code, another code. The quickest 26 of 28 steps that were searched afresh in both codes had the same sort of outcome, though in one a search found only a part of the path. Their r²SCAN+rVV10 barriers and other energies differed by a mean 0.018 eV (under 2%), and by at most 0.05 eV but for two reaction energies (0.13 and 0.28 eV), whose searches probably found different products. The other 2 weren't compared. RPBE has no dispersion term, so can put a state that dispersion binds, as it does a large adsorbed molecule, far too high. The methods' agreement is therefore also counted without it. A value “on a cluster” is a hybrid's on the slab, corrected to the named method on a cluster that is cut from it, and so isn't independent of that hybrid's."], "members": [{"member": "H₂O", "note": "Only a later part of the step has a saddle."}, {"member": "NH₃", "note": "Its own record lists a doubt. Its path starts with one bond already parted, for which no saddle was located. In its adsorbed complex a proton is shared or has passed to a base. It includes the relay's own desorption.", "r²SCAN+rVV10": 1.93, "CCSD(T) on a cluster": 1.73, "HSE06-D3(BJ)": 1.87, "rev-vdW-DF2": 1.81, "RPBE": 0.7, "ωB97M-V on a cluster": 1.84}, {"member": "none", "r²SCAN+rVV10": 1.19, "CCSD(T) on a cluster": 1.39, "HSE06-D3(BJ)": 1.25, "rev-vdW-DF2": 1.15, "RPBE": 1.24, "ωB97M-V on a cluster": 1.28}], "agreement": {"margin": 0.03, "all methods but CCSD(T) on a cluster and RPBE and ωB97M-V on a cluster": {"on_each_member's_sign": {"agree": 2, "disagree": 0}, "on_each_pair's_order": {"agree": 1, "disagree": 0}}, "all methods": {"on_each_member's_sign": {"agree": 2, "disagree": 0}, "on_each_pair's_order": {"agree": 0, "disagree": 1}}, "HSE06-D3(BJ) against r²SCAN+rVV10": {"on_each_member's_sign": {"agree": 2, "disagree": 0}, "on_each_pair's_order": {"agree": 1, "disagree": 0}, "mean_difference": 0.0, "mean_absolute_difference_as_percent_of_the_mean_size": 3.8, "mean_absolute_difference_in_changes_between_members_as_percent_of_their_mean_size": 16.2}, "rev-vdW-DF2 against r²SCAN+rVV10": {"on_each_member's_sign": {"agree": 2, "disagree": 0}, "on_each_pair's_order": {"agree": 1, "disagree": 0}, "mean_difference": -0.08, "mean_absolute_difference_as_percent_of_the_mean_size": 5.1, "mean_absolute_difference_in_changes_between_members_as_percent_of_their_mean_size": 10.8}, "CCSD(T) on a cluster against r²SCAN+rVV10": {"on_each_member's_sign": {"agree": 2, "disagree": 0}, "on_each_pair's_order": {"agree": 1, "disagree": 0}, "mean_difference": 0.0, "mean_absolute_difference_as_percent_of_the_mean_size": 12.8, "mean_absolute_difference_in_changes_between_members_as_percent_of_their_mean_size": 54.1}, "RPBE against r²SCAN+rVV10": {"on_each_member's_sign": {"agree": 2, "disagree": 0}, "on_each_pair's_order": {"agree": 0, "disagree": 1}, "mean_difference": -0.59, "mean_absolute_difference_as_percent_of_the_mean_size": 41.0, "mean_absolute_difference_in_changes_between_members_as_percent_of_their_mean_size": 173.0}, "ωB97M-V on a cluster against r²SCAN+rVV10": {"on_each_member's_sign": {"agree": 2, "disagree": 0}, "on_each_pair's_order": {"agree": 1, "disagree": 0}, "mean_difference": 0.0, "mean_absolute_difference_as_percent_of_the_mean_size": 5.8, "mean_absolute_difference_in_changes_between_members_as_percent_of_their_mean_size": 24.3}}}, {"quantity": "the saddle's energy from the gas, in eV", "methods_and_checks": ["Plane-wave PAW DFT on slabs in VASP 6.6.1, with no zero-point terms. A learned potential proposed the structures, r²SCAN+rVV10 converged them, and any other method is a single point on those. Where 17 saddles from the same search were set against experiments, mostly for small molecules on silicon and metals, r²SCAN+rVV10's energy from the gas was off by 0.38 eV on average (70% of their mean size), and too low in 16. Against seven measured activation energies of eliminations from silanes, halodisilanes and germanes in the gas, r²SCAN+rVV10 with zero-point terms was off by 0.18 eV on average (8%), and missed our mark on the changes between like reactions (0.28 eV off, or about 100% of their mean size). On those molecules ωB97M-V (7%) and CCSD(T) (5%) met our marks. The highest step of one atom's removal didn't predict the measured activation energies of eight whole etches of Si and SiO₂, and missed our mark. Three of those, all by halogens or their atoms, had a stage for which no path to a stable product was found, and the other five were off by 0.8 eV on average (about 80%). These checks, and any counts of repeated searches, are from calculations in our DFT code, another code. The quickest 26 of 28 steps that were searched afresh in both codes had the same sort of outcome, though in one a search found only a part of the path. Their r²SCAN+rVV10 barriers and other energies differed by a mean 0.018 eV (under 2%), and by at most 0.05 eV but for two reaction energies (0.13 and 0.28 eV), whose searches probably found different products. The other 2 weren't compared. RPBE has no dispersion term, so can put a state that dispersion binds, as it does a large adsorbed molecule, far too high. The methods' agreement is therefore also counted without it. A value “on a cluster” is a hybrid's on the slab, corrected to the named method on a cluster that is cut from it, and so isn't independent of that hybrid's."], "members": [{"member": "H₂O", "note": "Only a later part of the step has a saddle."}, {"member": "NH₃", "note": "Its own record lists a doubt. Its path starts with one bond already parted, for which no saddle was located. In its adsorbed complex a proton is shared or has passed to a base.", "r²SCAN+rVV10": -1.16, "CCSD(T) on a cluster": -0.91, "HSE06-D3(BJ)": -1.0, "rev-vdW-DF2": -1.03, "RPBE": -0.42, "ωB97M-V on a cluster": -0.98}, {"member": "none", "r²SCAN+rVV10": 0.55, "CCSD(T) on a cluster": 0.84, "HSE06-D3(BJ)": 0.7, "rev-vdW-DF2": 0.58, "RPBE": 0.97, "ωB97M-V on a cluster": 0.71}], "agreement": {"margin": 0.03, "all methods but CCSD(T) on a cluster and RPBE and ωB97M-V on a cluster": {"on_each_member's_sign": {"agree": 2, "disagree": 0}, "on_each_pair's_order": {"agree": 1, "disagree": 0}}, "all methods": {"on_each_member's_sign": {"agree": 2, "disagree": 0}, "on_each_pair's_order": {"agree": 1, "disagree": 0}}, "HSE06-D3(BJ) against r²SCAN+rVV10": {"on_each_member's_sign": {"agree": 2, "disagree": 0}, "on_each_pair's_order": {"agree": 1, "disagree": 0}, "mean_difference": 0.155, "mean_absolute_difference_as_percent_of_the_mean_size": 18.1, "mean_absolute_difference_in_changes_between_members_as_percent_of_their_mean_size": 0.6}, "rev-vdW-DF2 against r²SCAN+rVV10": {"on_each_member's_sign": {"agree": 2, "disagree": 0}, "on_each_pair's_order": {"agree": 1, "disagree": 0}, "mean_difference": 0.08, "mean_absolute_difference_as_percent_of_the_mean_size": 9.4, "mean_absolute_difference_in_changes_between_members_as_percent_of_their_mean_size": 5.8}, "CCSD(T) on a cluster against r²SCAN+rVV10": {"on_each_member's_sign": {"agree": 2, "disagree": 0}, "on_each_pair's_order": {"agree": 1, "disagree": 0}, "mean_difference": 0.27, "mean_absolute_difference_as_percent_of_the_mean_size": 31.6, "mean_absolute_difference_in_changes_between_members_as_percent_of_their_mean_size": 2.3}, "RPBE against r²SCAN+rVV10": {"on_each_member's_sign": {"agree": 2, "disagree": 0}, "on_each_pair's_order": {"agree": 1, "disagree": 0}, "mean_difference": 0.58, "mean_absolute_difference_as_percent_of_the_mean_size": 67.8, "mean_absolute_difference_in_changes_between_members_as_percent_of_their_mean_size": 18.7}, "ωB97M-V on a cluster against r²SCAN+rVV10": {"on_each_member's_sign": {"agree": 2, "disagree": 0}, "on_each_pair's_order": {"agree": 1, "disagree": 0}, "mean_difference": 0.17, "mean_absolute_difference_as_percent_of_the_mean_size": 19.9, "mean_absolute_difference_in_changes_between_members_as_percent_of_their_mean_size": 1.2}}}, {"quantity": "the adsorption energy, in eV", "methods_and_checks": ["Plane-wave PAW DFT on slabs in VASP 6.6.1, with no zero-point terms. A learned potential proposed the structures, r²SCAN+rVV10 converged them, and any other method is a single point on those. Where 17 saddles from the same search were set against experiments, mostly for small molecules on silicon and metals, r²SCAN+rVV10's energy from the gas was off by 0.38 eV on average (70% of their mean size), and too low in 16. Against seven measured activation energies of eliminations from silanes, halodisilanes and germanes in the gas, r²SCAN+rVV10 with zero-point terms was off by 0.18 eV on average (8%), and missed our mark on the changes between like reactions (0.28 eV off, or about 100% of their mean size). On those molecules ωB97M-V (7%) and CCSD(T) (5%) met our marks. The highest step of one atom's removal didn't predict the measured activation energies of eight whole etches of Si and SiO₂, and missed our mark. Three of those, all by halogens or their atoms, had a stage for which no path to a stable product was found, and the other five were off by 0.8 eV on average (about 80%). These checks, and any counts of repeated searches, are from calculations in our DFT code, another code. The quickest 26 of 28 steps that were searched afresh in both codes had the same sort of outcome, though in one a search found only a part of the path. Their r²SCAN+rVV10 barriers and other energies differed by a mean 0.018 eV (under 2%), and by at most 0.05 eV but for two reaction energies (0.13 and 0.28 eV), whose searches probably found different products. The other 2 weren't compared. RPBE has no dispersion term, so can put a state that dispersion binds, as it does a large adsorbed molecule, far too high. The methods' agreement is therefore also counted without it. A value “on a cluster” is a hybrid's on the slab, corrected to the named method on a cluster that is cut from it, and so isn't independent of that hybrid's."], "members": [{"member": "H₂O", "note": "Its own record lists a doubt. Its path starts with one bond already parted, for which no saddle was located.", "r²SCAN+rVV10": -1.39, "CCSD(T) on a cluster": -1.19, "HSE06-D3(BJ)": -1.3, "rev-vdW-DF2": -1.29, "RPBE": -0.74, "ωB97M-V on a cluster": -1.24}, {"member": "NH₃", "note": "Its own record lists a doubt. Its path starts with one bond already parted, for which no saddle was located. In its adsorbed complex a proton is shared or has passed to a base.", "r²SCAN+rVV10": -1.87, "CCSD(T) on a cluster": -1.63, "HSE06-D3(BJ)": -1.75, "rev-vdW-DF2": -1.78, "RPBE": -0.96, "ωB97M-V on a cluster": -1.74}, {"member": "none", "r²SCAN+rVV10": -0.64, "CCSD(T) on a cluster": -0.55, "HSE06-D3(BJ)": -0.55, "rev-vdW-DF2": -0.57, "RPBE": -0.28, "ωB97M-V on a cluster": -0.57}], "agreement": {"margin": 0.03, "all methods but CCSD(T) on a cluster and RPBE and ωB97M-V on a cluster": {"on_each_member's_sign": {"agree": 3, "disagree": 0}, "on_each_pair's_order": {"agree": 3, "disagree": 0}}, "all methods": {"on_each_member's_sign": {"agree": 3, "disagree": 0}, "on_each_pair's_order": {"agree": 3, "disagree": 0}}, "HSE06-D3(BJ) against r²SCAN+rVV10": {"on_each_member's_sign": {"agree": 3, "disagree": 0}, "on_each_pair's_order": {"agree": 3, "disagree": 0}, "mean_difference": 0.1, "mean_absolute_difference_as_percent_of_the_mean_size": 7.7, "mean_absolute_difference_in_changes_between_members_as_percent_of_their_mean_size": 2.4}, "rev-vdW-DF2 against r²SCAN+rVV10": {"on_each_member's_sign": {"agree": 3, "disagree": 0}, "on_each_pair's_order": {"agree": 3, "disagree": 0}, "mean_difference": 0.0867, "mean_absolute_difference_as_percent_of_the_mean_size": 6.7, "mean_absolute_difference_in_changes_between_members_as_percent_of_their_mean_size": 2.4}, "CCSD(T) on a cluster against r²SCAN+rVV10": {"on_each_member's_sign": {"agree": 3, "disagree": 0}, "on_each_pair's_order": {"agree": 3, "disagree": 0}, "mean_difference": 0.177, "mean_absolute_difference_as_percent_of_the_mean_size": 13.6, "mean_absolute_difference_in_changes_between_members_as_percent_of_their_mean_size": 12.2}, "RPBE against r²SCAN+rVV10": {"on_each_member's_sign": {"agree": 3, "disagree": 0}, "on_each_pair's_order": {"agree": 3, "disagree": 0}, "mean_difference": 0.64, "mean_absolute_difference_as_percent_of_the_mean_size": 49.2, "mean_absolute_difference_in_changes_between_members_as_percent_of_their_mean_size": 44.7}, "ωB97M-V on a cluster against r²SCAN+rVV10": {"on_each_member's_sign": {"agree": 3, "disagree": 0}, "on_each_pair's_order": {"agree": 3, "disagree": 0}, "mean_difference": 0.117, "mean_absolute_difference_as_percent_of_the_mean_size": 9.0, "mean_absolute_difference_in_changes_between_members_as_percent_of_their_mean_size": 6.5}}}, {"quantity": "the reaction energy, in eV", "methods_and_checks": ["Plane-wave PAW DFT on slabs in VASP 6.6.1, with no zero-point terms. A learned potential proposed the structures, r²SCAN+rVV10 converged them, and any other method is a single point on those. Where 17 saddles from the same search were set against experiments, mostly for small molecules on silicon and metals, r²SCAN+rVV10's energy from the gas was off by 0.38 eV on average (70% of their mean size), and too low in 16. Against seven measured activation energies of eliminations from silanes, halodisilanes and germanes in the gas, r²SCAN+rVV10 with zero-point terms was off by 0.18 eV on average (8%), and missed our mark on the changes between like reactions (0.28 eV off, or about 100% of their mean size). On those molecules ωB97M-V (7%) and CCSD(T) (5%) met our marks. The highest step of one atom's removal didn't predict the measured activation energies of eight whole etches of Si and SiO₂, and missed our mark. Three of those, all by halogens or their atoms, had a stage for which no path to a stable product was found, and the other five were off by 0.8 eV on average (about 80%). These checks, and any counts of repeated searches, are from calculations in our DFT code, another code. The quickest 26 of 28 steps that were searched afresh in both codes had the same sort of outcome, though in one a search found only a part of the path. Their r²SCAN+rVV10 barriers and other energies differed by a mean 0.018 eV (under 2%), and by at most 0.05 eV but for two reaction energies (0.13 and 0.28 eV), whose searches probably found different products. The other 2 weren't compared. RPBE has no dispersion term, so can put a state that dispersion binds, as it does a large adsorbed molecule, far too high. The methods' agreement is therefore also counted without it. A value “on a cluster” is a hybrid's on the slab, corrected to the named method on a cluster that is cut from it, and so isn't independent of that hybrid's. A relay comes back unchanged, so it can't change this energy. Any differences here only show which forms of the surface and the product each case's search found."], "members": [{"member": "H₂O", "note": "Its own record lists a doubt.", "r²SCAN+rVV10": 0.01, "CCSD(T) on a cluster": 0.08, "HSE06-D3(BJ)": 0.09, "rev-vdW-DF2": -0.02, "RPBE": -0.26, "ωB97M-V on a cluster": 0.08}, {"member": "NH₃", "note": "Its own record lists a doubt. In its adsorbed complex a proton is shared or has passed to a base. It's to the lowest product found. The path's own is +0.05 eV in r²SCAN+rVV10.", "r²SCAN+rVV10": -0.03, "HSE06-D3(BJ)": 0.05, "rev-vdW-DF2": -0.07, "RPBE": -0.26}, {"member": "none", "r²SCAN+rVV10": -0.03, "CCSD(T) on a cluster": 0.04, "HSE06-D3(BJ)": 0.06, "rev-vdW-DF2": -0.07, "RPBE": -0.26, "ωB97M-V on a cluster": 0.04}], "agreement": {"margin": 0.03, "all methods but CCSD(T) on a cluster and RPBE and ωB97M-V on a cluster": {"on_each_member's_sign": {"agree": 0, "disagree": 2, "too_close_to_tell": 1}, "on_each_pair's_order": {"agree": 1, "disagree": 0, "too_close_to_tell": 2}}, "all methods": {"on_each_member's_sign": {"agree": 0, "disagree": 3}, "on_each_pair's_order": {"agree": 0, "disagree": 0, "too_close_to_tell": 3}}, "HSE06-D3(BJ) against r²SCAN+rVV10": {"on_each_member's_sign": {"agree": 0, "disagree": 0, "too_close_to_tell": 3}, "on_each_pair's_order": {"agree": 1, "disagree": 0, "too_close_to_tell": 2}, "mean_difference": 0.0833, "mean_absolute_difference_as_percent_of_the_mean_size": null, "mean_absolute_difference_in_changes_between_members_as_percent_of_their_mean_size": null}, "rev-vdW-DF2 against r²SCAN+rVV10": {"on_each_member's_sign": {"agree": 0, "disagree": 0, "too_close_to_tell": 3}, "on_each_pair's_order": {"agree": 2, "disagree": 0, "too_close_to_tell": 1}, "mean_difference": -0.0367, "mean_absolute_difference_as_percent_of_the_mean_size": null, "mean_absolute_difference_in_changes_between_members_as_percent_of_their_mean_size": null}, "RPBE against r²SCAN+rVV10": {"on_each_member's_sign": {"agree": 0, "disagree": 0, "too_close_to_tell": 3}, "on_each_pair's_order": {"agree": 0, "disagree": 0, "too_close_to_tell": 3}, "mean_difference": -0.243, "mean_absolute_difference_as_percent_of_the_mean_size": null, "mean_absolute_difference_in_changes_between_members_as_percent_of_their_mean_size": null}, "CCSD(T) on a cluster against r²SCAN+rVV10": {"on_each_member's_sign": {"agree": 0, "disagree": 0, "too_close_to_tell": 2}, "on_each_pair's_order": {"agree": 1, "disagree": 0}, "mean_difference": 0.07, "mean_absolute_difference_as_percent_of_the_mean_size": null, "mean_absolute_difference_in_changes_between_members_as_percent_of_their_mean_size": 0.0}, "ωB97M-V on a cluster against r²SCAN+rVV10": {"on_each_member's_sign": {"agree": 0, "disagree": 0, "too_close_to_tell": 2}, "on_each_pair's_order": {"agree": 1, "disagree": 0}, "mean_difference": 0.07, "mean_absolute_difference_as_percent_of_the_mean_size": null, "mean_absolute_difference_in_changes_between_members_as_percent_of_their_mean_size": 0.0}}}]}